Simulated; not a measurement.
{"formula": "Sc4Pt2ZnGa", "space_group": "R-3m", "property": "plasma frequency and Fermi velocity", "method": {"name": "r²SCAN", "program": "Our DFT code and BoltzTraP2 26.3.1", "known_error": "In our tests on 28 metals, its plasma frequencies missed the measured ones by 13% in the median and were mostly too high, most of all in the magnets Fe and FeSn, at 1.7 and 2.6 times the measured."}, "notes": ["BoltzTraP2 interpolated the bands from 1030 irreducible k-points. The sums over the Fermi surface are at 300 K, without spin–orbit coupling. The plasma frequency is Drude's, unscreened. All electrons are taken to have one mean free path λ, which isn't calculated. Correlations that make electrons heavier are left out."], "structure": {"cell": {"a": 4.674, "c": 22.929}, "sites": [["Sc", "6c", 0, 0, 0.1246], ["Sc", "6c", 0, 0, 0.3746], ["Pt", "6c", 0, 0, 0.2509], ["Zn", "3a", 0, 0, 0], ["Ga", "3b", 0, 0, 0.5]], "relaxed_in": "r²SCAN", "starting_structure": "a calculated one from the Alexandria database"}, "values": {"plasma_frequency_eV": 4.31, "rms_fermi_velocity_1e5_m_per_s": 5.42, "resistivity_times_mean_free_path_1e-16_ohm_m2": 15.3, "lowest_plasma_frequency_eV": 4.3, "highest_plasma_frequency_eV": 4.32, "resistivity_times_mean_free_path_along_best_axis_1e-16_ohm_m2": 15.3, "resistivity_times_mean_free_path_along_worst_axis_1e-16_ohm_m2": 15.3}, "ground_state": {"method": "r²SCAN", "program": "our DFT code", "energy_above_hull_meV_per_atom": 29, "magnetic_order": "none"}, "repeats": [{"of": "a sum over the Fermi surface", "report": ["Fermi surface at 300 K, on the structure that our DFT code relaxed, by BoltzTraP2 on VASP's bands in r²SCAN without spin–orbit coupling.", "The plasma frequency is 4.33 eV in the ab plane and 4.31 along c, with a root mean square of 4.32. The root-mean-square velocity is 5.41 × 10⁵ m/s. On its own k-mesh and at 300 K, this sum has 0.44 states per eV and atom at the Fermi level.", "With one mean free path for all electrons, the resistivity times that path is 15.2 × 10⁻¹⁶ Ω m² in all directions.", "Each run chooses its own uniform k-mesh, which here has 10,976 points, so part of any difference from another run may be the mesh's."], "run_times": {"this_calculation": ["BoltzTraP2, band interpolation and Boltzmann transport, 4 runs (8 atoms, 5 bands): from 6 s (58 irreducible k-points) to 10 s (1,030 irreducible k-points) on 4 vCPUs (AMD EPYC), summing to 30 s."]}}], "notes_on_the_results": {"notes": ["The plasma frequency is 4.32 eV in the ab plane and 4.30 along c, with a root mean square of 4.31. On their own k-mesh, these sums have 0.44 states per eV and atom at the Fermi level."]}, "run_times": {"this_property": ["Our DFT code, r²SCAN single point with band energies, 2 runs (8 atoms, 338 k-points): 15 s (bands at 58 k-points) and 22 s (bands at 144 k-points) on 4 vCPUs (AMD EPYC).", "Our DFT code, r²SCAN single point with band energies, 5 runs (8 atoms, 338 k-points): from 13 s (bands at 320 k-points) to 25 s (bands at 1,030 k-points) on 16 vCPUs (AMD EPYC), summing to 82 s.", "BoltzTraP2, band interpolation and Boltzmann transport, 4 runs (8 atoms, 5 bands): from 5 s (144 irreducible k-points) to 10 s (1,030 irreducible k-points) on 4 vCPUs (Intel Xeon), summing to 27 s.", "Together these used 26 vCPU-minutes."]}}